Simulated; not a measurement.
{"formula": "ZnFeO(PO4)", "space_group": "Cc", "property": "dielectric response", "method": {"name": "r²SCAN+U (U = 2.5 eV on Fe) finite displacements for the vibrations and the Born charges, by forces and Berry phases, and HSE06 perturbation theory for the electronic permittivity, at 0 K, in its magnetic order and averaged over that order's domains", "program": "dft", "known_error": "In our tests of this method on magnetic insulators in which HSE06 gave a value, most of them with a U, the electronic permittivity was typically 5% from the measured one (12 crystals, whose mean errors reached 10%), and the static one typically 7% (15, many measured at room temperature, whose mean errors reached 21%)."}, "notes": ["Perturbation theory here doesn't take r²SCAN with spin, so the electronic permittivity is HSE06's, on the same structure.", "The indices and the reflectance, at normal incidence, hold well below the gap and above the vibrations, and the polarisability is by Clausius and Mossotti's relation. A single permittivity is a mean over directions, and the single index and the reflectance follow from the mean electronic permittivity. The principal indices are listed lowest first, and the birefringence is their spread.", "Tensors have x along a and y in the plane of a and b, and a Born tensor is that of the atom at its site's listed position, with a row for each direction of the field. An element's sites are numbered in the structure's order.", "The listed frequencies are harmonic, at Γ and transverse, with each degenerate set given once. Stability away from Γ wasn't calculated.", "The static permittivity is for a cell that keeps its shape, so it leaves out any part from a piezoelectric strain.", "The remaining notes are on the crystal's structure and ground state.", "In our tests on oxides, the gap in r²SCAN with a U missed measured ones by 0.5 eV on average, and was about as often too wide as too narrow.", "r²SCAN+U can choose the wrong magnetic order, or give one to a crystal that really has none."], "values": {"static_permittivity": 16.1, "electronic_permittivity": 3.56, "ionic_permittivity": 12.5, "refractive_index": 1.89, "principal_refractive_indices": [1.768, 1.873, 2.009], "birefringence": 0.241, "reflectance_below_the_gap": 0.094, "electronic_polarisability_Å3_per_formula_unit": 10.2, "static_permittivity_tensor": [[15.8, 0, -2.4], [0, 8.68, 0], [-2.4, 0, 23.7]], "electronic_permittivity_tensor": [[3.32, 0, -0.37], [0, 3.51, 0], [-0.37, 0, 3.84]], "born_charges_e": [{"site": "Zn", "mean": 2.21, "tensor": [[1.79, 0.02, -0.22], [0.02, 2.67, -0.03], [-0.21, -0.05, 2.16]]}, {"site": "Fe", "mean": 4.09, "tensor": [[3.97, -0.09, -0.6], [0.02, 3.52, 0.49], [-0.5, 0.47, 4.79]]}, {"site": "P", "mean": 3.83, "tensor": [[3.5, -0.03, -0.14], [0.08, 4.31, -0.07], [-0.36, 0.04, 3.68]]}, {"site": "O1", "mean": -2.34, "tensor": [[-1.77, 0, 1.18], [0, -1.86, 0], [1.16, 0, -3.39]]}, {"site": "O2", "mean": -1.94, "tensor": [[-1.41, -0.41, 0.57], [-0.44, -2.34, 0.79], [0.58, 0.75, -2.05]]}, {"site": "O3", "mean": -1.95, "tensor": [[-2.3, 0.36, -0.73], [0.42, -2.05, 0.24], [-0.67, 0.22, -1.5]]}, {"site": "O4", "mean": -1.95, "tensor": [[-2.33, 0.35, -0.72], [0.43, -2.06, 0.3], [-0.66, 0.33, -1.48]]}, {"site": "O5", "mean": -1.95, "tensor": [[-1.44, -0.37, 0.65], [-0.37, -2.2, 0.65], [0.66, 0.67, -2.2]]}], "infrared_active_frequencies_cm-1": [24, 56, 76, 78, 125, 127, 132, 163, 178, 201, 202, 214, 215, 220, 232, 254, 262, 284, 311, 313, 331, 354, 355, 355, 419, 472, 520, 520, 548, 556, 564, 599, 606, 643, 646, 657, 677, 946, 950, 963, 970, 1014, 1036, 1043, 1068], "permittivity_that_each_adds": [0.0, 4.04, 0.0, 1.73, 0.03, 0.09, 0.0, 0.02, 0.52, 0.14, 0.24, 0.01, 0.71, 1.17, 1.14, 0.19, 0.11, 0.0, 0.59, 0.08, 0.0, 0.02, 0.02, 0.0, 0.01, 0.0, 0.04, 0.02, 0.0, 0.03, 0.0, 0.24, 0.07, 0.5, 0.07, 0.06, 0.0, 0.21, 0.0, 0.0, 0.0, 0.04, 0.17, 0.12, 0.02], "other_optical_frequencies_cm-1": [], "highest_polar_longitudinal_frequency_cm-1": 1144}, "structure": {"cell": {"a": 7.364, "b": 8.032, "c": 7.07, "beta": 117.69}, "sites": [["Zn", "4a", 0, 0.188, 0], ["Fe", "4a", 0.002, 0.495, 0.2713], ["P", "4a", 0.0026, 0.1402, 0.5211], ["O", "4a", 0.0026, 0.4178, 0.02], ["O", "4a", 0.0229, 0.2494, 0.355], ["O", "4a", 0.1828, 0.0135, 0.6232], ["O", "4a", 0.3208, 0.4847, 0.9152], ["O", "4a", 0.4831, 0.2532, 0.1913]], "relaxed_in": "r²SCAN+U (U = 2.5 eV on Fe)", "starting_structure": "a calculated one from the Materials Project"}, "ground_state": {"method": "r²SCAN+U", "program": "dft", "energy_above_hull_meV_per_atom": 38, "magnetic_order": "antiferromagnetic"}, "notes_on_the_results": {"notes": ["Of the 12.5 that the ions add to the mean permittivity, 4.04 comes from the vibration at 56 cm⁻¹ (kinetic energy 63% Zn, 23% Fe and 11% O), 1.73 from that at 78 cm⁻¹ (59% Zn and 24% O) and 1.17 from that at 220 cm⁻¹ (60% Fe and 33% O). The polar vibrations' mean frequency, weighted by what each adds and taken over inverse squares, is 87 cm⁻¹.", "The lowest optical vibration's kinetic energy is 57% Zn and 36% O, and the highest one's 61% O and 39% P.", "For comparison, the crystal was relaxed again and calculated wholly in PBEsol, with a U of 3.5 eV on Fe. Its volume there is 0.2% larger. Its gap on the k-mesh is then 1.94 eV. That gives a mean electronic permittivity of 4.44 and a static one of 16.7, with the lowest vibration at 25 cm⁻¹. That relaxation, and any run in PBEsol with phonons or Berry phases, count in this record's times, but not in its values.", "The remaining notes are on the crystal's structure and ground state.", "The crystal's relaxation began in space group P1 with 16 atoms in the primitive cell, and ended within 0.03 Å of the higher symmetry of space group Cc."]}, "run_times": {"this_property": ["r²SCAN+U finite-difference Γ-point phonons with their ground state (32 atoms, 48 k-points, spin-polarised): 19 min on 16 vCPUs (AMD EPYC).", "r²SCAN+U single point with Berry-phase polarisation, 97 runs (32 atoms, 4×4×4 k-mesh, spin-polarised): 16 s to 2.7 min each on 16 vCPUs, summing to 53 min.", "HSE06 single point (32 atoms, 18 k-points, spin-polarised): 39 s on 16 vCPUs (AMD EPYC).", "HSE06 DFPT permittivity and Born charges with their ground state (32 atoms, 18 k-points, further k-points of its own for the field's response, spin-polarised): 13 min on 32 vCPUs (AMD EPYC).", "PBEsol+U single point (32 atoms, 36 k-points, spin-polarised): 9 s on 16 vCPUs (AMD EPYC).", "PBEsol+U relaxation, 2 runs (32 atoms, spin-polarised): 42 s (36 k-points, 9 steps) and 57 s (120 k-points, 2 steps) on 16 vCPUs (Intel Xeon).", "PBEsol+U single point with band energies, 2 runs (32 atoms, 120 k-points, spin-polarised): 41 s (bands at 20 k-points) and 1.9 min (bands at 137 k-points) on 16 vCPUs.", "PBEsol+U DFPT Γ-point phonons, permittivity and Born charges with their ground state (32 atoms, 48 k-points, further k-points of its own for the field's response, spin-polarised): 6.2 min on 16 vCPUs (Intel Xeon).", "Together these used 29 vCPU-hours."]}}